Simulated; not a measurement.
{"formula": "Mg3Zn5Ga6", "space_group": "Pmmn", "property": "orbital make-up of the electronic states", "method": {"name": "r²SCAN, with Löwdin's projections of the states", "program": "our DFT code", "known_error": "In our tests on 61 crystals, our DFT code and VASP agreed within 0.05 eV on a centre and 1 point on a share nine times in ten, but another choice of orbitals often changes a share by 10 to 60% of itself, and typically moves a centre by 0.1 eV, or by 0.3 for an early metal's d and 0.7 for a metal's p."}, "notes": ["Our DFT code projects the states on free atoms' orbitals, made orthogonal by Löwdin's method, and our own script averages over energy, so counts and shares are approximate.", "A shell's centre is the mean energy of the middle 80% of its filled states, over all its element's atoms, and its marks are the means around their 10% and 90% points. Its count includes its share of the bonds, so a formally empty shell has one too.", "In our tests against measurement (in arXiv:1505.05245 and arXiv:2007.11150), r²SCAN put the d states of Zn and Cd 1.6 to 3.2 eV too high.", "Energies are from the Fermi level, and states are counted down to −17 eV. A shell may have gaps between its marks, so its centre is a mean and needn't be a level. Weight in a distant band can pull a mark far out, and the centre too.", "Densities of states are of both spins, and are converged to about 5%, except beside narrow peaks and in dips. Those at the Fermi level are averaged over about 0.1 eV, so beside a steep edge they take in its tail.", "The rest of the states lies in shells that aren't named, such as most elements' outer s, or in no orbital, as between the atoms. Most metals' empty p shells aren't projected on, so their neighbours' counts and shares take in part of that weight."], "caution": "The crystal's structure or ground state is in some doubt; see the notes after the results.", "values": {"filled_shells": {"Zn 3d": {"electrons_per_atom": 9.9, "centre_eV": -7.88, "lower_mark_eV": -8.2, "upper_mark_eV": -7.5}, "Ga 4s": {"electrons_per_atom": 1.4, "centre_eV": -6.52, "lower_mark_eV": -10.1, "upper_mark_eV": -1.8}, "Ga 4p": {"electrons_per_atom": 3.0, "centre_eV": -3.63, "lower_mark_eV": -8.2, "upper_mark_eV": -0.7}}, "states_at_the_fermi_level_per_eV_per_atom": 0.28, "mean_states_per_eV_per_atom_in_ranges_from_the_fermi_level": {"−1.5 to 0 eV": 0.3, "−0.3 to 0 eV": 0.28, "0 to 0.3 eV": 0.25, "0 to 1.5 eV": 0.29}, "shares_at_the_fermi_level_percent": {"Ga 4p": 55, "Ga 4s": 13, "Zn 3d": 2, "the rest": 30}, "states_at_the_fermi_level_per_eV_per_atom_of_its_element": {"Zn 3d": 0.012, "Ga 4s": 0.089, "Ga 4p": 0.36}}, "structure": {"origin_choice": 2, "cell": {"a": 4.02, "b": 11.809, "c": 10.036}, "sites": [["Mg", "2a", 0.25, 0.25, 0.2648], ["Mg", "4e", 0.25, 0.5423, 0.2513], ["Zn", "2a", 0.25, 0.25, 0.7474], ["Zn", "4e", 0.25, 0.1015, 0.5374], ["Zn", "4e", 0.25, 0.617, 0.8727], ["Ga", "2b", 0.25, 0.75, 0.0773], ["Ga", "2b", 0.25, 0.75, 0.4342], ["Ga", "4e", 0.25, 0.0904, 0.9645], ["Ga", "4e", 0.25, 0.5986, 0.6263]], "relaxed_in": "r²SCAN", "starting_structure": "a calculated one from the Alexandria database"}, "ground_state": {"method": "r²SCAN", "program": "our DFT code", "energy_above_hull_meV_per_atom": 53, "magnetic_order": "none"}, "notes_on_the_results": {"notes": ["Within 1.5 eV of the Fermi level the density of states, per eV and atom and averaged over about 0.1 eV, is highest (0.34) at −1.30 eV. Within 1.5 eV of the Fermi level it is lowest (0.25) at +0.25 eV.", "The remaining notes are on the crystal's structure and ground state.", "The crystal's relaxation moved far from the starting structure."]}, "run_times": {"this_property": ["Our DFT code, r²SCAN single point with density of states (28 atoms, 108 k-points, 672-point k-mesh for the density of states): 4.2 min on 16 vCPUs (Intel Xeon)."]}}